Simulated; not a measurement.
{"material": "Tl(0001) on Pb-ended PbTiO₃(100) (tetragonal perovskite structure)", "family": "metal films on oxides and halides", "design": {"metal": "Tl(0001)", "substrate": "PbTiO3(100):Pb"}, "interface": "Tl(0001) on Pb-ended PbTiO₃(100) (tetragonal perovskite structure)", "metal_structure": "hcp", "model": "A clean film on a clean face, at 0 K. It is strained to a common cell with at least six of its atoms to a layer, and never to a smaller one or a multiple of that, even where the two lattices match, so it usually meets the face at many different sites. The work of adhesion is the work to part them, or twice the metal's surface energy if that is less. The contact angle follows from it by the Young–Dupré equation.", "method": "r²SCAN+rVV10 with PAW, in the DFT code. The learned potential PET-MAD searched for the face's reconstruction and the film's placing, and DFT relaxed the lowest that it found, with the ceramic's lower half held and the film's outer layers rigid. There is no dipole correction. Each material's crystal, the ceramic's surface energy and the metal's were calculated once beforehand, and aren't among this design's timed runs. The crystals are from the DFT code, and a surface energy whose method isn't given above is from the DFT code.", "check_against_measurements": {"summary": "The work of adhesion was compared with published wetting, mostly read at second hand (Harding 1970, Ogino 1973, Li 1992, Gladkikh 2015, and others). Nearly all is of liquid drops, whose works were divided by 0.78, the median ratio of the liquids' measured tensions to the calculated surface energies. On 46 pairs, changes were 0.73 J/m² off, against 0.84 for predicting none, but changes of substrate alone were no better than predicting none, and Fe, Co and Ni on silica came out about 1 J/m² too low. So the least change is supported only for a change of metal. A single contact angle, fitted to all pairs, does better, at 0.60. Pairs that reacted in the laboratory were left out, though some are allowed here, such as Ti on MgO. The angle was not scored, and the height and the barrier are unchecked. Three pairs that were found later, on Y₂O₃ and BaTiO₃, were missed by 0.4 to 0.6 J/m², and leave those figures nearly as they are. Only 16 of the listed crystals were compared, so the rest are unchecked, as are films of Sb, Bi and compounds.", "properties": {"work of adhesion": {"bar": "missed, with an error in a change of 0.73 J/m² where at most 0.45 was allowed, and 73% of signs right where 80% were needed", "least_change_taken_as_resolved": "0.8 J/m²"}}, "failed": {"a work of adhesion's change between two substrates": "an error in a change of 0.68 J/m², against a bar of 0.45 and 0.60 for predicting no change"}}, "warnings": ["This face's ending names its highest atoms, or an ionic crystal's highest cation, which needn't make up its whole outer plane.", "A barrier below about 1 eV may be no barrier at all, since r²SCAN's Fermi level stops near its own conduction edge, which lies up to 0.8 eV below HSE06's.", "There is no Hubbard U, and no spin unless the metal is a magnet, so electrons that pass to the oxide's cations are poorly described.", "There is no spin–orbit coupling, which weakens the bonds of metallic bismuth, and lowers the conduction edge of a compound of lead or bismuth."], "work_of_adhesion_J_per_m2": 0.5, "work_to_part_J_per_m2": 0.5, "work_to_part_before_sides_relax_J_per_m2": 0.56, "work_to_part_by_PET_MAD_J_per_m2": 0.22, "given_back_as_sides_relax_J_per_m2": {"film": 0.04, "ceramic": 0.01}, "contact_angle_degrees": 86, "metal_surface_energy_J_per_m2": 0.47, "ceramic_surface_energy_mean_of_both_faces_J_per_m2": 1.07, "first_layer_above_highest_ceramic_atom_angstrom": 3.02, "first_layer_to_nearest_ceramic_atom": {"Tl–Ti": {"least_angstrom": 4.51, "mean_angstrom": 5.12, "film_atoms": 8, "film_atoms_near_the_least": 4, "near_means_within_angstrom": 0.35}, "Tl–O": {"least_angstrom": 2.72, "mean_angstrom": 3.38, "film_atoms": 8, "film_atoms_near_the_least": 4, "near_means_within_angstrom": 0.35}, "Tl–Pb": {"least_angstrom": 3.4, "mean_angstrom": 3.54, "film_atoms": 8, "film_atoms_near_the_least": 7, "near_means_within_angstrom": 0.35}}, "in_the_top_angstrom_of_a_cell_of_the_bare_face": "1 Pb and 1 O", "area_angstrom2": 81.7, "film_principal_strains": [0.0301, -0.0602], "angle_as_laid_between_film_shortest_in_plane_bond_and_face_shortest_repeat_degrees": 8.8, "k_mesh": [3, 3, 1], "electron_barrier_with_HSE06_edges_eV": 0.92, "ceramic_HSE06_gap_on_its_mesh_eV": 2.92, "barrier_range_over_the_middle_atoms_eV": 0.14, "barrier_definition": "The bulk's HSE06 conduction edge, lined up on the electrostatic potential at the slab's middle atoms, less the slab's r²SCAN+rVV10 Fermi level. The range is the span of those atoms' line-ups. That span is between single sites of a thin, relaxed slab, and isn't the mean's error. In 173 test designs the innermost atoms alone moved the mean by at most about 0.25 eV.", "crystals": ["PbTiO₃ is indexed in P4mm, with a = 3.874 Å, c = 4.215 Å, as DFT relaxed it. It started from the Crystallography Open Database's entry 2107521, which PET-MAD relaxed first."], "structure_relaxed_by_PET_MAD": {"cell_angstrom": [[-7.749, 4.215, 0.0], [-3.874, -8.43, 0.0], [0.0, 0.0, 32.489]], "elements": ["Ti", "Ti", "Ti", "Ti", "Ti", "O", "O", "O", "O", "O", "O", "O", "O", "O", "O", "Pb", "Pb", "Pb", "Pb", "Pb", "O", "O", "O", "O", "O", "Ti", "Ti", "Ti", "Ti", "Ti", "O", "O", "O", "O", "O", "O", "O", "O", "O", "O", "Pb", "Pb", "Pb", "Pb", "Pb", "O", "O", "O", "O", "O", "Ti", "Ti", "Ti", "Ti", "Ti", "O", "O", "O", "O", "O", "O", "O", "O", "O", "O", "Pb", "Pb", "Pb", "Pb", "Pb", "O", "O", "O", "O", "O", "Tl", "Tl", "Tl", "Tl", "Tl", "Tl", "Tl", "Tl", "Tl", "Tl", "Tl", "Tl", "Tl", "Tl", "Tl", "Tl", "Tl", "Tl", "Tl", "Tl", "Tl", "Tl", "Tl", "Tl", "Tl", "Tl", "Tl", "Tl", "Tl", "Tl", "Tl", "Tl"], "positions_angstrom": [[-5.812, -2.273, 5.698], [-5.812, 1.942, 5.698], [-1.937, -2.273, 5.698], [-5.812, -6.488, 5.698], [-9.686, -2.273, 5.698], [-5.812, -0.522, 5.649], [-9.686, -4.737, 5.649], [-1.938, -0.522, 5.649], [-5.812, -4.737, 5.649], [-9.686, -0.522, 5.649], [-7.749, -2.593, 5.5], [-7.749, 1.622, 5.5], [-3.875, -2.593, 5.5], [-3.875, 1.622, 5.5], [-3.875, -6.808, 5.5], [-7.749, -4.272, 7.38], [-7.749, -0.057, 7.38], [-3.874, -4.272, 7.38], [-3.874, -0.057, 7.38], [-7.749, 4.158, 7.38], [-5.812, -2.581, 7.504], [-5.812, 1.634, 7.504], [-1.938, -2.581, 7.504], [-5.812, -6.796, 7.504], [-9.686, -2.581, 7.504], [-5.812, -2.249, 9.474], [-5.812, 1.966, 9.474], [-1.937, -2.249, 9.474], [-5.812, -6.464, 9.474], [-9.686, -2.249, 9.474], [-5.812, -0.485, 9.474], [-9.686, -4.7, 9.474], [-1.937, -0.485, 9.474], [-5.812, -4.7, 9.474], [-9.686, -0.485, 9.474], [-7.749, -2.609, 9.474], [-7.749, 1.606, 9.474], [-3.874, -2.609, 9.474], [-3.874, 1.606, 9.474], [-3.874, -6.824, 9.474], [-7.751, -4.18, 11.345], [-7.746, 0.036, 11.344], [-3.871, -4.181, 11.342], [-3.877, 0.038, 11.35], [-3.878, -8.393, 11.353], [-5.813, -2.613, 11.4], [-5.813, 1.605, 11.399], [-1.94, -2.611, 11.4], [-5.81, -6.829, 11.397], [-9.685, -2.615, 11.398], [-5.809, -2.255, 13.394], [-5.814, 1.983, 13.399], [-1.936, -2.244, 13.396], [-5.815, -6.452, 13.393], [-9.687, -2.251, 13.395], [-5.813, -0.486, 13.4], [-9.685, -4.679, 13.411], [-1.942, -0.478, 13.405], [-5.806, -4.68, 13.404], [-9.683, -0.478, 13.398], [-7.746, -2.64, 13.377], [-7.749, 1.578, 13.361], [-3.873, -2.642, 13.373], [-3.876, 1.584, 13.363], [-3.874, -6.848, 13.374], [-7.759, -4.065, 15.236], [-7.736, 0.116, 15.184], [-3.87, -4.106, 15.201], [-3.866, 0.154, 15.22], [-3.886, -8.245, 15.266], [-5.812, -2.654, 15.271], [-5.813, 1.558, 15.25], [-1.936, -2.661, 15.264], [-5.814, -6.86, 15.242], [-9.683, -2.637, 15.261], [-11.39, -4.048, 18.79], [-15.694, -0.35, 18.774], [-12.356, -0.858, 18.664], [-13.683, -6.668, 18.079], [-10.237, -7.1, 18.29], [-14.688, -3.516, 18.656], [-12.964, -9.978, 18.207], [-17.244, -6.19, 18.012], [-13.162, -2.577, 21.513], [-9.72, -3.089, 21.471], [-14.07, 0.625, 21.448], [-15.623, -5.278, 21.332], [-12.235, -5.794, 21.427], [-16.592, -2.11, 21.468], [-14.552, -8.373, 21.373], [-11.237, -8.919, 21.214], [-11.487, -3.858, 24.23], [-15.846, -0.17, 24.23], [-12.455, -0.696, 24.23], [-13.908, -6.492, 24.23], [-10.518, -7.019, 24.23], [-14.877, -3.331, 24.23], [-12.94, -9.653, 24.23], [-17.298, -5.965, 24.23], [-12.94, -2.628, 26.989], [-9.55, -3.155, 26.989], [-13.908, 0.533, 26.989], [-15.361, -5.263, 26.989], [-11.971, -5.79, 26.989], [-16.33, -2.101, 26.989], [-14.393, -8.424, 26.989], [-11.002, -8.951, 26.989]]}, "structure_relaxed_by_DFT": {"cell_angstrom": [[-7.749, 4.215, 0.0], [-3.874, -8.43, 0.0], [0.0, 0.0, 32.489]], "elements": ["Ti", "Ti", "Ti", "Ti", "Ti", "O", "O", "O", "O", "O", "O", "O", "O", "O", "O", "Pb", "Pb", "Pb", "Pb", "Pb", "O", "O", "O", "O", "O", "Ti", "Ti", "Ti", "Ti", "Ti", "O", "O", "O", "O", "O", "O", "O", "O", "O", "O", "Pb", "Pb", "Pb", "Pb", "Pb", "O", "O", "O", "O", "O", "Ti", "Ti", "Ti", "Ti", "Ti", "O", "O", "O", "O", "O", "O", "O", "O", "O", "O", "Pb", "Pb", "Pb", "Pb", "Pb", "O", "O", "O", "O", "O", "Tl", "Tl", "Tl", "Tl", "Tl", "Tl", "Tl", "Tl", "Tl", "Tl", "Tl", "Tl", "Tl", "Tl", "Tl", "Tl", "Tl", "Tl", "Tl", "Tl", "Tl", "Tl", "Tl", "Tl", "Tl", "Tl", "Tl", "Tl", "Tl", "Tl", "Tl", "Tl"], "positions_angstrom": [[-5.812, -2.273, 5.698], [-5.812, 1.942, 5.698], [-1.937, -2.273, 5.698], [-5.812, -6.488, 5.698], [-9.686, -2.273, 5.698], [-5.812, -0.522, 5.649], [-9.686, -4.737, 5.649], [-1.938, -0.522, 5.649], [-5.812, -4.737, 5.649], [-9.686, -0.522, 5.649], [-7.749, -2.593, 5.5], [-7.749, 1.622, 5.5], [-3.875, -2.593, 5.5], [-3.875, 1.622, 5.5], [-3.875, -6.808, 5.5], [-7.749, -4.272, 7.38], [-7.749, -0.057, 7.38], [-3.874, -4.272, 7.38], [-3.874, -0.057, 7.38], [-7.749, 4.158, 7.38], [-5.812, -2.581, 7.504], [-5.812, 1.634, 7.504], [-1.938, -2.581, 7.504], [-5.812, -6.796, 7.504], [-9.686, -2.581, 7.504], [-5.812, -2.249, 9.474], [-5.812, 1.966, 9.474], [-1.937, -2.249, 9.474], [-5.812, -6.464, 9.474], [-9.686, -2.249, 9.474], [-5.812, -0.485, 9.474], [-9.686, -4.7, 9.474], [-1.937, -0.485, 9.474], [-5.812, -4.7, 9.474], [-9.686, -0.485, 9.474], [-7.749, -2.609, 9.474], [-7.749, 1.606, 9.474], [-3.874, -2.609, 9.474], [-3.874, 1.606, 9.474], [-3.874, -6.824, 9.474], [-7.752, -4.186, 11.351], [-7.748, 0.032, 11.35], [-3.874, -4.187, 11.348], [-3.877, 0.034, 11.355], [-3.877, -8.398, 11.356], [-5.813, -2.606, 11.384], [-5.812, 1.612, 11.383], [-1.939, -2.604, 11.384], [-5.809, -6.823, 11.381], [-9.684, -2.608, 11.383], [-5.813, -2.242, 13.368], [-5.815, 1.99, 13.374], [-1.941, -2.23, 13.369], [-5.814, -6.448, 13.372], [-9.686, -2.242, 13.374], [-5.82, -0.468, 13.366], [-9.68, -4.664, 13.378], [-1.942, -0.458, 13.369], [-5.802, -4.668, 13.37], [-9.682, -0.464, 13.366], [-7.748, -2.62, 13.334], [-7.75, 1.605, 13.323], [-3.876, -2.618, 13.328], [-3.876, 1.605, 13.323], [-3.872, -6.829, 13.333], [-7.767, -4.066, 15.205], [-7.749, 0.139, 15.162], [-3.885, -4.091, 15.168], [-3.869, 0.174, 15.201], [-3.888, -8.242, 15.229], [-5.814, -2.634, 15.236], [-5.807, 1.585, 15.22], [-1.939, -2.636, 15.227], [-5.81, -6.838, 15.214], [-9.682, -2.617, 15.235], [-11.354, -4.025, 18.616], [-15.703, -0.337, 18.593], [-12.389, -0.879, 18.412], [-13.701, -6.643, 17.959], [-10.243, -7.08, 18.122], [-14.669, -3.483, 18.458], [-12.972, -9.966, 17.984], [-17.238, -6.168, 17.864], [-13.179, -2.544, 21.175], [-9.715, -3.026, 21.154], [-14.057, 0.67, 21.115], [-15.633, -5.254, 20.985], [-12.252, -5.79, 21.095], [-16.62, -2.086, 21.137], [-14.562, -8.344, 21.0], [-11.247, -8.904, 20.836], [-11.466, -3.894, 23.749], [-15.824, -0.206, 23.749], [-12.434, -0.732, 23.749], [-13.887, -6.528, 23.749], [-10.497, -7.055, 23.749], [-14.856, -3.367, 23.749], [-12.918, -9.689, 23.749], [-17.277, -6.001, 23.749], [-12.918, -2.664, 26.508], [-9.528, -3.191, 26.508], [-13.887, 0.497, 26.508], [-15.34, -5.299, 26.508], [-11.95, -5.826, 26.508], [-16.309, -2.137, 26.508], [-14.371, -8.46, 26.508], [-10.981, -8.987, 26.508]]}, "run_times": ["search of a film's placings with PET-MAD (107 atoms): 100 s on 16 vCPUs (AMD EPYC).", "r²SCAN+rVV10 relaxation of a slab, 5 runs (32 to 107 atoms): 41 to 1,111 s each on 16 vCPUs (AMD EPYC, Intel Xeon).", "r²SCAN+rVV10 relaxation of a joined cell (107 atoms): 240 s on 16 vCPUs (AMD EPYC).", "r²SCAN+rVV10 relaxation of a bare slab, 2 runs (75 atoms): 105 to 108 s each on 16 vCPUs (AMD EPYC).", "r²SCAN+rVV10 relaxation of a bare film in the DFT code, 2 runs (32 atoms): 54 to 78 s each on 16 vCPUs (AMD EPYC).", "r²SCAN+rVV10 single point of a crystal (5 atoms): 5 s on 16 vCPUs (AMD EPYC).", "HSE06 single point of a crystal (5 atoms): 7 s on 16 vCPUs (AMD EPYC).", "r²SCAN+rVV10 single point of a joined cell (107 atoms): 65 s on 16 vCPUs (AMD EPYC)."]}